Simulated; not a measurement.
{"property": "energy of a planar fault", "host": "SiC", "host_structure": "4H", "fault": "single Shockley stacking fault (3,1) on (0 0 0 1)", "condition": "2×10²⁰ free holes per cm³", "series": ["The single Shockley stacking fault (3,1) on (0 0 0 1) in 4H-SiC, by free carriers"], "definition": "The energy is the excess over the perfect crystal, for each unit of the fault's area. The fault's numbers are Zhdanov's, counted towards the Si face. The carriers have a uniform background of opposite charge in place of dopants, in the neutral crystal's lattice. The smearing weakens their binding, and a deep level can draw only on the carriers of this short cell.", "method": "r²SCAN, with plane waves and PAW, in a periodic cell of 40 atoms with no vacuum, and one fault in its 50 Å. The stacking defines the structure, so none was searched for. The atoms and the cell relaxed along the normal, keeping the threefold symmetry. The plane waves faded out smoothly about a cutoff of 390 eV, with Gaussian smearing of 0.1 eV, and energies are taken to zero width. It was relaxed on 17×17×1 (generalised) k-points, and its energy is on 33×33×3 (generalised). The DFT code's search for lower electronic states ran on each final structure, and included magnetic ones. HSE06, PBEsol and LDA repeated it as single points on r²SCAN's structures, at 390, 390 and 390 eV. The structures were scaled by 1.000 for PBEsol and 0.994 for LDA, which brings the pure host to that functional's own volume. HSE06 took the coarser mesh, and its energies add r²SCAN's change from that to the finer one. There is no spin–orbit coupling, and no vibration or temperature. Neighbours are listed out to 2.30 Å, or to 1.22 times the nearest one's distance if that is more.", "known_errors": "Against measured intrinsic, I2 and single Shockley faults in 20 semiconductors, the median error was 10% (6 mJ/m²) in r²SCAN, 11% in HSE06, 18% in PBEsol and 29% in LDA. r²SCAN missed by a factor of 1.7 to 4.6 in ZnO, where it was low, and in GaN, InN, BeO, ZnS and ZnSe, where it was high. Other stackings' energies weren't checked. Cells half as long again moved 14 faults' energies by 1.2 mJ/m² (0.5%) on average, and at most by 9 (2.5%). The effect of strain or of carriers hasn't been checked against measurements.", "fault_energy_mJ_per_m2": {"r2SCAN": 14.8, "HSE06": 14.3, "PBEsol": 17.2, "LDA": 17.6}, "agreement": "The methods agree on the sign. They span 3.3, or 21% of their mean size.", "at_the_fault_r2SCAN": {"energy_for_each_cell_of_the_plane_meV": 7.6, "area_of_that_cell_ang2": 8.2, "on_the_coarser_mesh_mJ_per_m2": 14.6, "expansion_along_the_normal_ang": 0.001, "layers_by_cubic_or_hexagonal_stacking": "hchchchchcchhchchchc", "nearest_inequivalent_atoms": [{"element": "C", "height_ang": -4.09, "stacking": "hexagonal", "neighbours_ang": "3 Si at 1.884, 1 Si at 1.894", "bader_charge_e": -2.89}, {"element": "Si", "height_ang": -3.47, "stacking": "cubic", "neighbours_ang": "3 C at 1.884, 1 C at 1.889", "bader_charge_e": 2.9}, {"element": "C", "height_ang": -1.58, "stacking": "cubic", "neighbours_ang": "3 Si at 1.884, 1 Si at 1.889", "bader_charge_e": -2.89}, {"element": "Si", "height_ang": -0.95, "stacking": "cubic", "neighbours_ang": "3 C at 1.884, 1 C at 1.889", "bader_charge_e": 2.89}, {"element": "C", "height_ang": 0.94, "stacking": "cubic", "neighbours_ang": "4 Si at 1.886", "bader_charge_e": -2.89}, {"element": "Si", "height_ang": 1.57, "stacking": "hexagonal", "neighbours_ang": "3 C at 1.885, 1 C at 1.894", "bader_charge_e": 2.89}, {"element": "C", "height_ang": 3.46, "stacking": "hexagonal", "neighbours_ang": "3 Si at 1.885, 1 Si at 1.894", "bader_charge_e": -2.89}, {"element": "Si", "height_ang": 4.09, "stacking": "hexagonal", "neighbours_ang": "3 C at 1.885, 1 C at 1.894", "bader_charge_e": 2.89}]}, "perfect_crystal_r2SCAN": {"space_group": "P6_3mc (186)", "unstrained_cell_to_which_the_indices_refer": {"a_ang": 3.078, "b_ang": 3.078, "c_ang": 10.076, "alpha": 90.0, "beta": 90.0, "gamma": 120.0}, "bulk_modulus_at_fixed_shape_and_sites_GPa": 227, "unstrained_gap_eV": 2.61, "atoms": [{"element": "C", "neighbours_ang": "3 Si at 1.883, 1 Si at 1.894", "bader_charge_e": -2.88}, {"element": "Si", "neighbours_ang": "3 C at 1.883, 1 C at 1.888", "bader_charge_e": 2.9}, {"element": "C", "neighbours_ang": "4 Si at 1.886", "bader_charge_e": -2.89}, {"element": "Si", "neighbours_ang": "3 C at 1.886, 1 C at 1.894", "bader_charge_e": 2.89}]}, "structure_r2SCAN": {"space_group": "R3m (160)", "cell_ang": [[3.078, 0.0, 0.0], [1.539, 2.665, 0.0], [-1.539, -0.888, 50.383]], "atoms_ang": ["Si 0.000 0.000 0.001", "C 0.000 0.000 1.895", "Si 1.539 0.888 2.519", "C 1.539 0.888 4.407", "Si 3.078 1.777 5.039", "C 3.078 1.777 6.933", "Si 1.539 0.888 7.557", "C 1.539 0.888 9.445", "Si 0.000 0.000 10.077", "C 0.000 0.000 11.971", "Si 1.539 0.888 12.595", "C 1.539 0.888 14.483", "Si 3.078 1.777 15.115", "C 3.078 1.777 17.009", "Si 1.539 0.888 17.634", "C 1.539 0.888 19.522", "Si 0.000 0.000 20.153", "C 0.000 0.000 22.047", "Si 1.539 0.888 22.672", "C 1.539 0.888 24.561", "Si 3.078 1.777 25.187", "C 3.078 1.777 27.076", "Si 0.000 0.000 27.707", "C 0.000 0.000 29.601", "Si 3.078 1.777 30.231", "C 3.078 1.777 32.125", "Si 0.000 0.000 32.749", "C 0.000 0.000 34.638", "Si 1.539 0.888 35.269", "C 1.539 0.888 37.163", "Si 0.000 0.000 37.788", "C 0.000 0.000 39.676", "Si 3.078 1.777 40.307", "C 3.078 1.777 42.202", "Si 0.000 0.000 42.826", "C 0.000 0.000 44.714", "Si 1.539 0.888 45.345", "C 1.539 0.888 47.240", "Si 0.000 0.000 47.864", "C 0.000 0.000 49.752"]}, "run_times": ["r²SCAN relaxation of the perfect crystal, in the DFT code (8 atoms): 12 s on 8 vCPUs (AMD EPYC).", "r²SCAN relaxation of a fault, with single points of it and of the perfect crystal, in the DFT code (40 atoms): 247 s on 16 vCPUs (AMD EPYC).", "HSE06 single points on r²SCAN's structures, in the DFT code (40 atoms): 21 s on one H200.", "PBEsol search for the perfect crystal's volume, in the DFT code (8 atoms): 4 s on 8 vCPUs (AMD EPYC).", "PBEsol single points on r²SCAN's structures, in the DFT code (40 atoms): 129 s on 16 vCPUs (AMD EPYC).", "LDA search for the perfect crystal's volume, in the DFT code (8 atoms): 5 s on 8 vCPUs (AMD EPYC).", "LDA single points on r²SCAN's structures, in the DFT code (40 atoms): 112 s on 16 vCPUs (AMD EPYC)."]}